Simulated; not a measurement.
{"formula": "Ba2CoInO5", "space_group": "P2_1", "property": "magnetic ordering temperature, exchange couplings and magnons", "method": {"name": "r²SCAN linear response, with a classical Monte Carlo", "program": "The DFT code and UppASD 6.0.2"}, "notes": ["The spins are turned slightly, with all the electrons free to relax, and the energy is mapped on E = −Σ J e·e over pairs of unit vectors, so a positive J favours parallel spins.", "The magnons are from linear spin-wave theory without anisotropy.", "The response leaves out the U with which the crystal was relaxed.", "The Curie–Weiss temperature is much rougher than an ordering temperature, and can have the wrong sign where couplings compete.", "A coupling's neighbours are the number of such pairs that an atom of its first site has, on average.", "With the same couplings, quantum spins S would have mean-field and Curie–Weiss temperatures (S + 1)/S times as large as these classical ones.", "An element's sites are numbered as they come in the structure.", "The remaining notes are on the crystal's structure and ground state.", "In our tests on oxides, the gap in r²SCAN with a U missed measured ones by 0.5 eV on average, and was about as often too wide as too narrow.", "r²SCAN+U can choose the wrong magnetic order, or give one to a crystal that really has none.", "With a U, an order of the d orbitals can distort a crystal far more than it really does."], "caution": "Some of these results are doubtful; see the notes after them.", "structure": {"cell": {"a": 3.455, "b": 10.867, "c": 7.762, "beta": 102.8}, "sites": [["Ba", "2a", 0.1114, 0, 0.2306], ["Ba", "2a", 0.1374, 0.3656, 0.2706], ["Co", "2a", 0.4319, 0.2361, 0.896], ["In", "2a", 0.2123, 0.6589, 0.4162], ["O", "2a", 0.0563, 0.6568, 0.111], ["O", "2a", 0.2873, 0.0305, 0.583], ["O", "2a", 0.3266, 0.2898, 0.6458], ["O", "2a", 0.3484, 0.6785, 0.6932], ["O", "2a", 0.4927, 0.8819, 0.0026]], "relaxed_in": "r²SCAN+U (U = 2.3 eV on Co)", "starting_structure": "a calculated one from the Alexandria database"}, "values": {"neel_temperature_K": null, "mean_field_temperature_K": 337, "curie_weiss_temperature_K": -320, "model_keeps_the_order": true, "magnon_bandwidth_meV": 46, "fastest_magnon_speed_km_per_s": 24, "slowest_magnon_speed_km_per_s": 3.6, "mean_spins_with_what_they_induce_μB": {"Co": 3.86}, "chief_couplings": [{"pair": "Co–Co", "distance_Å": 3.45, "neighbours": 2, "spins": "opposed", "J_meV": -41.4}, {"pair": "Co–Co", "distance_Å": 5.66, "neighbours": 2, "spins": "parallel", "J_meV": 0.46}, {"pair": "Co–Co", "distance_Å": 6.91, "neighbours": 2, "spins": "parallel", "J_meV": 0.6}, {"pair": "Co–Co", "distance_Å": 7.76, "neighbours": 2, "spins": "opposed", "J_meV": -0.26}, {"pair": "Co–Co", "distance_Å": 7.76, "neighbours": 2, "spins": "parallel", "J_meV": -0.03}]}, "ground_state": {"method": "r²SCAN+U", "program": "dft", "energy_above_hull_meV_per_atom": 95, "magnetic_order": "antiferromagnetic"}, "notes_on_the_results": {"notes": ["In this calculation it is an insulator. The moments on O3 (0.18 μB) and O5 (0.42 μB) count as induced, and not as spins. Induced moments are by Hirshfeld's partitioning.", "All of one atom's couplings add up to: Co +87.1 meV. In such a sum each counts as positive where it favours this order. The model fades them out between 7 and 14 Å, and each sum is of the faded ones, though the chief couplings are given whole. In the model, parallel spins lie 85 meV per spin above this order, with the structure held.", "In the model this order is stable against every small turn, so no spiral, canting or other order lies lower.", "In a classical Monte Carlo (UppASD) it orders at 79 K, against 337 K in mean field. Its couplings of over a twentieth of the strongest join the spins only into chains. The Monte Carlo's figure then rests on what little holds the order together, and on the shape of the sample that was simulated, so it isn't given as a value. Whether and where the real crystal orders would also depend on quantum fluctuations and on the anisotropy, which is left out.", "The response is on a k-mesh of 40 points, with a smearing of 0.05 eV.", "The remaining notes are on the crystal's structure and ground state.", "The crystal's relaxation began in space group Cmc2_1 with 18 atoms in the primitive cell, and didn't keep that symmetry.", "The crystal lies 95 meV per atom above another structure of this formula, one from our own calculations in space group Imma."]}, "run_times": {"this_property": ["r²SCAN single point (36 atoms, 36 k-points, spin-polarised, light settings): 71 s on 16 vCPUs (AMD EPYC).", "r²SCAN single point with exchange couplings (36 atoms, 40 k-points, spin-polarised): 14 min on 16 vCPUs (Intel Xeon).", "UppASD, classical Heisenberg Monte Carlo temperature scan with the model's ground state and spin waves (4 spins and 152 couplings per cell, supercells of some thousands of spins): 73 s on 2 vCPUs (AMD EPYC).", "Together these used 4.1 vCPU-hours."]}}